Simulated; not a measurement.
{"formula": "SrAg2F8", "space_group": "I422", "property": "Seebeck coefficient against doping and temperature", "of": {"carriers": "electrons"}, "method": {"name": "Boltzmann equation at a constant relaxation time, on HSE06's bands with spin–orbit coupling, as our own script fitted them to its levels and r²SCAN's", "program": "The DFT code and BoltzTraP2 26.3.1", "known_error": "In our only tests with gaps over 1 eV in r²SCAN, on three oxides and TiCoSb, whose gaps reach 2.2 eV, it fell short of all 14 measured coefficients, typically by a third."}, "notes": ["BoltzTraP2 interpolated the bands from 77 k-points that symmetry leaves distinct, and misses further points near the edges by about 1 meV.", "Each mass is that of one parabolic band with as many electrons and the same conductivity or Seebeck coefficient.", "The values without an axis are for grains of all orientations side by side.", "While one sign of carrier conducts, the coefficient depends on how the relaxation time changes with energy, and not on its length. The second set of values has scattering in proportion to the density of states, which in doped crystals missed measurements by more, nearly always falling short, and sometimes had the wrong sign.", "Doping only moves the Fermi level in the static crystal's bands, which is crude at 10²¹ per cm³. Phonon drag and polarons are left out, and whether the crystal can be so doped or so heated isn't calculated.", "The remaining notes are on the crystal's structure and ground state.", "In our tests on oxides and fluorides of Cu or Ag that is beyond divalent, the gap in r²SCAN was typically 45 to 65% narrower than HSE06's, which may itself be too wide."], "caution": "Some of these results are doubtful; see the notes after them.", "values": {"net_doping_per_cm3": [1e+18, 1e+19, 1e+20, 1e+21], "seebeck_coefficient_microvolt_per_K": {"300 K": [-719, -520, -323, -134], "600 K": [-791, -593, -395, -198], "900 K": [-824, -625, -427, -228]}, "seebeck_coefficient_with_scattering_by_density_of_states_microvolt_per_K": {"300 K": [-663, -464, -268, -83], "600 K": [-745, -547, -349, -152], "900 K": [-788, -590, -392, -193]}, "seebeck_coefficient_by_axis_microvolt_per_K": {"a": {"300 K": [-730, -532, -336, -152], "600 K": [-805, -606, -408, -212], "900 K": [-832, -633, -435, -235]}, "c": {"300 K": [-712, -514, -316, -124], "600 K": [-782, -584, -386, -189], "900 K": [-818, -619, -421, -222]}}, "conductivity_over_relaxation_time_1e18_per_ohm_m_s": {"300 K": [0.0067, 0.067, 0.66, 5.6], "600 K": [0.0035, 0.035, 0.35, 3.1], "900 K": [0.0022, 0.022, 0.22, 2.0]}, "conductivity_over_relaxation_time_by_axis_1e18_per_ohm_m_s": {"a": {"300 K": [0.0036, 0.036, 0.35, 3.1], "600 K": [0.0021, 0.021, 0.21, 1.9], "900 K": [0.0014, 0.014, 0.14, 1.3]}, "c": {"300 K": [0.013, 0.13, 1.3, 10], "600 K": [0.0064, 0.063, 0.63, 5.4], "900 K": [0.0039, 0.038, 0.38, 3.5]}}, "fermi_level_above_the_conduction_band_bottom_eV": {"300 K": [-0.16, -0.1, -0.04, 0.04], "600 K": [-0.38, -0.27, -0.15, -0.02], "900 K": [-0.63, -0.45, -0.27, -0.09]}, "conductivity_mass_in_electron_masses": {"300 K": [4.2, 4.2, 4.3, 5.1], "600 K": [8.0, 8.0, 8.1, 9.1], "900 K": [13, 13, 13, 14]}, "seebeck_mass_in_electron_masses": {"300 K": [5.7, 5.7, 5.7, 5.2], "600 K": [5.0, 5.0, 5.0, 4.7], "900 K": [4.3, 4.3, 4.3, 4.1]}, "highest_power_factor_over_relaxation_time_1e10_W_per_m_K2_s": {"300 K": 11, "600 K": 12, "900 K": 10}, "doping_at_that_power_factor_per_cm3": {"300 K": 6e+20, "600 K": 1e+21, "900 K": 1e+21}, "seebeck_coefficient_at_that_power_factor_microvolt_per_K": {"300 K": -180, "600 K": -198, "900 K": -228}, "gap_of_these_bands_eV": 3.6}, "structure": {"cell": {"a": 5.582, "c": 11.26}, "sites": [["Ag", "4d", 0, 0.5, 0.25], ["Sr", "2a", 0, 0, 0], ["F", "16k", 0.1703, 0.3194, 0.8684]], "relaxed_in": "r²SCAN", "starting_structure": "a calculated one, made by putting other elements into a structure from the Materials Project or the Crystallography Open Database and relaxing it with the learned potential PET-OMat"}, "ground_state": {"method": "r²SCAN", "program": "dft", "energy_above_hull_meV_per_atom": 0, "magnetic_order": "none"}, "notes_on_the_results": {"notes": ["The bands are r²SCAN's, corrected by a fit to HSE06's own levels at 36 k-points. Near the edges the fit misses a point that is left out of it by about 6 meV, on average.", "The bands have a gap of 3.60 eV, against a gap of 1.96 eV in r²SCAN with spin–orbit coupling.", "Within 0.3 eV of their bottom, the conduction bands have minima at the zone-boundary point k = (0.5, 0.5, 0) (2 valleys), at the zone-boundary point k = (0.5, 0, 0.5) (one valley, in one spin–orbit branch, 0.16 eV higher) and at Γ (one valley, in one spin–orbit branch, 0.16 eV higher). Here k is in the reciprocal axes of the conventional cell. Valleys with a barrier of under 15 meV between them count as one. Where the coupling parts the spins, a valley that is named for a point may lie beside it.", "The highest power factor is sought among the dopings of 10¹⁷ to 10²¹ per cm³ that give the coefficient the carriers' own sign, and leave the Fermi level within 0.5 eV of the gap. At 600 and 900 K it is still rising at one of those limits."]}, "run_times": {"this_property": ["r²SCAN+SOC single point with band energies, 3 runs (11 atoms, 75 k-points): from 7 s (bands at 11 k-points) to 27 s (bands at 80 k-points) on 16 vCPUs (AMD EPYC), summing to 48 s.", "r²SCAN+SOC single point with band energies (11 atoms, 75 k-points, bands at 6 k-points): 22 s on 4 vCPUs (AMD EPYC).", "Gaussian-process model of a hybrid's correction to the bands, 3 runs: 1 to 2 s each on 4 vCPUs (Intel Xeon), summing to 4 s.", "HSE06+SOC single point with band energies, 2 runs (11 atoms, 3×3×3 k-mesh, light settings): 77 s (bands at 12 k-points) and 91 s (bands at 18 k-points) on 16 vCPUs (AMD EPYC).", "BoltzTraP2, band interpolation and Boltzmann transport (11 atoms, 24 bands, 77 irreducible k-points): 9 s on 4 vCPUs (Intel Xeon).", "BoltzTraP2, band interpolation and search for valleys (11 atoms, 24 bands, 77 irreducible k-points): 2 s on 4 vCPUs (Intel Xeon).", "Together these used 60 vCPU-minutes."]}}